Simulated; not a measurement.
{"formula": "ZnMn2S4", "space_group": "Fd-3m", "property": "surface energy and work function", "of": {"face": "(1 1 1)", "terminations": ["Mn, with Zn at 0.73 Å beneath it as cut", "Zn, with 3 S at 0.78 Å beneath it as cut"]}, "method": {"name": "r²SCAN on a slab", "program": "dft", "known_error": "In our r²SCAN tests on four faces of Fe and Ni, work functions were 0.25 to 1.0 eV too low, and Fe's mean surface energy matched measurement; other magnets' are untested."}, "notes": ["The slab was started in the crystal's magnetic order, and no other was tried at the face.", "The surface stress is rough: in our test on one face of a metal, it went from 0.8 to 1.9 N/m with the mesh and the thickness.", "The moments are sizes, for each element's outermost atoms, however deep those lie. Each is within a sphere whose radius is about 0.4 of its atom's shortest bond, so a change in that bond at the face changes the value by that alone.", "The cut breaks 6.8 Mn–S (2.45 Å) and 4.5 Zn–S (2.33 Å) bonds per nm², for the two new faces together.", "The slab's two sides differ, so its energy and stress are their means, and any pair of numbers is in the order of the terminations.", "The slab is bare and stoichiometric. A learned potential (PET-OMat) chose its cut and starting positions, from which r²SCAN relaxed it, with its middle held. A reconstruction may have been missed, and no other thickness was tried.", "The remaining notes are on the crystal's structure and ground state.", "Without a U, r²SCAN can turn an insulating sulfide or selenide with moments into a metal, as r²SCAN did GaV₄S₈ in our tests, though most such metals had no gap in HSE06 either.", "r²SCAN can give a metal moments that are too large, or that the real one lacks, and can choose the wrong order."], "caution": "Some of these results are doubtful; see the notes after them.", "structure": {"origin_choice": 2, "cell": {"a": 10.114}, "sites": [["Zn", "8a", 0.125, 0.125, 0.125], ["Mn", "16d", 0.5, 0.5, 0.5], ["S", "32e", 0.2579, 0.2579, 0.2579]], "relaxed_in": "r²SCAN", "starting_structure": "a calculated one from the Materials Project", "slab": {"atoms": 28, "thickness_A": 11.7, "surface_cell": {"a": 7.15, "b": 7.15, "gamma": 120.0}}}, "values": {"mean_surface_energy_J_per_m2": 0.68, "work_function_eV": [3.19, 5.75], "mean_tensile_surface_stress_averaged_over_directions_N_per_m": -0.4, "outer_atoms_move_out_from_slab_middle_A": [{"Mn": -0.17}, {"Zn": -1.07}], "moment_within_spheres_of_topmost_atoms_μB": [{"Mn": 4.08}, {"Mn": 3.48}], "their_moment_within_spheres_in_the_crystal_μB": [{"Mn": 3.83}, {"Mn": 3.83}]}, "ground_state": {"method": "r²SCAN", "program": "dft", "energy_above_hull_meV_per_atom": 39, "magnetic_order": "ferromagnetic"}, "notes_on_the_results": {"notes": ["Relaxing moves Zn atoms by up to 1.1 Å, so the values are of a face that has rearranged, and may no longer end as it was cut.", "Another cut of this face gives 0.62 J/m².", "The remaining notes are on the crystal's structure and ground state.", "The Mn ions lie on a symmetry axis and, by a rough count from the net moment, may have their d level partly filled, and no run started from a Jahn–Teller distortion that alternates from ion to ion. So r²SCAN could have missed a gap that needs such a distortion, or an order of the orbitals or charges."]}, "run_times": {"this_property": ["The learned potential PET-OMat, first guess at the structure, which DFT may not use (14 atoms): 11 s on 4 vCPUs (Intel Xeon).", "The learned potential PET-OMat, screening and relaxations of candidate slabs, 4 runs: from 86 s (at most 96 atoms, 1 face) to 4.3 min (at most 96 atoms, 7 faces) on 16 vCPUs (AMD EPYC), summing to 10 min.", "r²SCAN relaxation in a fixed cell, 5 runs (spin-polarised, cell with vacuum): from 52 s (28 atoms, 36 k-points, 5 steps) to 2.8 min (42 atoms, 24 k-points, 5 steps) on 16 vCPUs (AMD EPYC), summing to 9.6 min.", "r²SCAN single point, 9 runs (spin-polarised): from 33 s (28 atoms, 64 k-points, cell with vacuum) to 3.3 min (28 atoms, 480 k-points) on 16 vCPUs (AMD EPYC), summing to 16 min.", "Together these used 9.5 vCPU-hours.", "These runs were for 5 cuts of its faces together."]}}